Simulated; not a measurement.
{"material": "amorphous SiO₂/largely crystalline HfO₂ with an oxide layer of 75% Pm and 25% Lu", "family": "dipole layers between amorphous silica and largely crystalline hafnia", "design": {"dopant": "Pm", "codopant": "Lu", "share": 25}, "added_cations_1e14_per_cm2": {"Lu": 1.81, "Pm": 5.44}, "method": "Learned potentials made this structure. NEP89 quenched the two films, and PET-MAD relaxed them, and then, with every mass set to 25 u, melted the middle of the stack at 5000 K, held it at 3200 K for 4.5 ps, cooled it to 1400 K in 9 ps and then to 100 K, and relaxed it. r²SCAN in our DFT code at 500 eV (PAW, Γ point, dipole correction) then relaxed it for up to 12 steps, towards 0.12 eV/Å. Atoms tagged 0 stayed where the potentials put them, and those tagged 2 moved as one body. The undoped stacks' and crystalline oxides' values were calculated beforehand in our DFT code, with the same PAW files. A threshold shift is the vacuum step of a blank, which is the same stack with a layer of HfO₂, less this stack's. The learned potential is poor for open 4f shells, so it melted La in place of Pm, and only the DFT relaxation tells the two apart. There Pm is trivalent, with its 4f electrons held in the core, so their levels are left out of the gap.", "check_against_measurements": "This method missed its check: for six elements, differences between mean shifts were 0.32 V off, where 0.25 was allowed and predicting no change gives 0.44. That supports a large change's direction, and not its size. The other quantities are unchecked. No measured shift was compared for Lu. No measured shift was compared for Pm.", "limits": "There is no silicon channel, gate metal or fixed charge, and the layer was put at the interface by hand. The potentials have no explicit long-range electrostatics. PET-MAD's energies favour large dipoles more than r²SCAN's do, so it probably exaggerates differences between layers. The slab's free faces can set its gap. The melt's height is fixed by an assumed volume for each oxide, which the added thickness mostly repeats.", "note": "This is one small glass. Its step scatters from glass to glass by 0.6 to 1.2 V, depending on the layer, so only the mean of many is a prediction. A state's shares are as our DFT code divides it among the atoms, and another division would give other shares.", "caution": "Some of these results are doubtful; see the notes after them.", "zero_of_the_shifts": "The blank only adds HfO₂ to HfO₂, which should shift nothing, yet its vacuum step lies 0.26 ± 0.05 V from that of the stack with no layer, for an unknown cause. So the zero of these shifts is unsure by about that much, and those from the blank were mostly more negative than the measured ones.", "threshold_shift_of_all_cells_V": {"mean": -0.465, "standard_error": 0.071, "cells": 128, "mean_from_the_stack_with_no_layer": -0.201}, "r2SCAN": {"vacuum_step_hafnia_less_silica_eV": -0.692, "slab_gap_eV": 4.163, "highest_filled_state_shares": {"O": 0.94, "Si": 0.0, "Hf": 0.01, "Pm": 0.04, "Lu": 0.01}, "lowest_empty_state_shares": {"O": 0.39, "Si": 0.0, "Hf": 0.61, "Pm": 0.0, "Lu": 0.0}, "threshold_shift_V": -0.828, "largest_force_left_eV_per_angstrom": 1.954, "dopants": {"Lu": {"effective_coordination_number": 5.32, "oxygen_bond_angstrom": 2.231, "share_of_its_oxygens_on_Si": 0.8, "share_of_its_oxygens_on_Hf": 0.2}, "Pm": {"effective_coordination_number": 5.52, "oxygen_bond_angstrom": 2.392, "share_of_its_oxygens_on_Si": 0.57, "share_of_its_oxygens_on_Hf": 0.46}}, "Si_O_Si_bridges": 39, "oxygens_on_one_Si": 17, "O_O_bonds": 0}, "structure_from_the_learned_potentials": {"cell_angstrom": [10.5, 10.5, 30.0], "elements": "O Si O Si O O O Si O O Si Si O O Si Si O Si O Si O O O O O O Si O O Si Si O Si O O O O O O O O O Si O Si Si Si Si O O O O O O O O Si Si O O O O Si Si O O Si O O O O Si O O Hf O Hf O O O O O O O Hf Hf O Hf O O O O O O O O O O O Hf O Hf O O O Hf Hf O Hf O Hf O O O O Hf O O O O O Hf Hf Hf O Hf O Hf O O O O O Hf Hf O Hf Hf Hf O Hf O Hf O O Pm O O O Pm Pm Lu O O Lu Pm O Pm O Pm O O O O", "tags": "10011010111001110001011000111001110010000001100101111000100010110011111012112111111111122212211122222221211122212221212122211111222121122221112211111111111111111111", "positions_angstrom": [[6.087, 8.503, 11.074], [8.084, 5.656, 6.914], [2.458, 1.23, 8.111], [3.084, 2.798, 11.654], [4.112, 6.555, 10.309], [4.621, 7.228, 5.82], [2.464, 3.011, 10.171], [8.967, 0.831, 7.499], [3.704, 6.534, 12.898], [3.285, 8.803, 11.845], [3.035, 8.627, 16.123], [7.81, 8.662, 7.116], [7.625, 8.585, 8.749], [8.213, 6.688, 10.881], [1.921, 3.137, 14.298], [6.298, 8.904, 9.614], [8.011, 5.58, 8.543], [2.859, 3.557, 6.082], [8.404, 7.239, 6.588], [7.988, 6.705, 12.507], [5.014, 1.647, 7.557], [6.512, 6.639, 13.14], [0.861, 4.134, 15.009], [6.356, 9.006, 6.484], [0.539, 3.223, 8.279], [4.599, 8.04, 8.283], [6.013, 2.863, 11.469], [9.468, 4.433, 10.573], [2.198, 3.636, 12.737], [5.016, 5.669, 6.234], [3.93, 6.607, 8.709], [6.272, 2.029, 12.818], [1.208, 7.386, 9.528], [3.407, 1.328, 12.149], [9.648, 1.973, 6.55], [4.716, 5.544, 7.812], [0.995, 0.578, 10.942], [10.43, 6.488, 9.267], [6.643, 5.344, 6.15], [5.637, 10.237, 9.073], [2.336, 6.854, 8.467], [2.965, 3.714, 7.693], [6.07, 1.26, 8.704], [7.128, 4.015, 11.505], [3.172, 7.194, 11.547], [10.417, 3.417, 6.76], [4.815, 8.59, 6.754], [9.093, 9.521, 12.646], [9.85, 0.458, 8.793], [9.404, 9.557, 11.036], [4.182, 9.399, 17.022], [7.637, 10.266, 12.891], [1.648, 6.979, 11.041], [3.967, 4.629, 5.487], [7.546, 1.38, 8.057], [0.984, 8.976, 9.359], [6.821, 0.852, 13.798], [3.644, 0.997, 6.969], [3.87, 9.921, 6.538], [9.304, 4.615, 6.53], [4.568, 3.601, 11.67], [1.226, 3.705, 5.778], [9.046, 5.809, 9.798], [8.73, 4.026, 11.969], [8.76, 9.914, 6.711], [3.258, 1.998, 5.722], [0.066, 10.187, 10.035], [5.486, 0.138, 14.379], [6.001, 2.09, 10.066], [8.779, 5.347, 13.005], [8.763, 7.991, 13.084], [2.073, 2.758, 8.645], [10.203, 7.626, 18.749], [3.282, 9.074, 22.692], [8.618, 3.853, 18.61], [8.53, 7.714, 20.793], [1.53, 7.96, 22.977], [4.886, 5.251, 19.963], [0.139, 10.276, 19.168], [3.002, 10.064, 19.422], [9.657, 4.891, 17.233], [8.726, 5.172, 20.242], [3.62, 2.364, 18.852], [3.242, 7.077, 15.75], [3.557, 1.211, 20.467], [3.264, 6.295, 20.368], [8.438, 10.471, 20.4], [10.28, 0.046, 24.08], [8.529, 4.144, 24.506], [5.028, 4.144, 24.513], [2.557, 4.459, 17.551], [8.532, 1.338, 24.455], [1.532, 9.398, 24.504], [4.962, 7.703, 20.786], [5.142, 2.439, 20.934], [10.338, 2.765, 19.062], [10.279, 9.074, 22.69], [8.528, 9.396, 24.506], [5.029, 6.587, 24.456], [3.281, 5.294, 24.082], [10.277, 1.297, 22.495], [3.282, 0.043, 24.082], [1.527, 6.588, 24.449], [8.473, 2.467, 20.866], [1.526, 1.34, 24.452], [10.118, 1.292, 20.413], [10.275, 6.41, 20.402], [1.612, 2.018, 20.688], [6.78, 0.044, 24.082], [3.282, 3.824, 22.691], [8.528, 2.708, 22.98], [1.472, 7.842, 20.839], [6.776, 3.825, 22.692], [3.282, 1.297, 22.5], [5.03, 9.395, 24.509], [1.771, 2.872, 18.402], [6.774, 6.548, 22.5], [8.67, 9.946, 17.158], [6.777, 9.076, 22.69], [3.219, 7.515, 18.786], [10.279, 6.546, 22.496], [8.528, 7.959, 22.98], [6.778, 5.293, 24.084], [1.497, 8.815, 18.996], [1.545, 1.542, 14.316], [8.459, 9.03, 19.006], [1.527, 8.745, 16.886], [4.906, 9.019, 19.098], [1.532, 4.146, 24.506], [3.281, 6.547, 22.498], [5.033, 1.338, 24.458], [6.98, 2.431, 18.694], [8.531, 6.585, 24.45], [7.231, 1.083, 17.064], [6.75, 6.265, 20.147], [10.281, 3.822, 22.691], [5.03, 7.957, 22.981], [1.531, 2.708, 22.978], [10.281, 5.294, 24.079], [1.473, 5.324, 20.026], [6.756, 1.223, 20.359], [6.412, 4.393, 15.522], [5.029, 2.707, 22.982], [6.778, 1.299, 22.498], [7.771, 1.33, 14.999], [4.935, 4.834, 13.942], [6.574, 10.339, 18.61], [10.312, 10.013, 13.579], [5.154, 10.397, 20.599], [5.153, 8.597, 13.27], [5.125, 3.951, 17.717], [1.922, 10.446, 12.697], [2.884, 9.615, 14.793], [9.14, 2.84, 12.908], [3.708, 1.044, 15.702], [8.722, 3.782, 15.126], [6.727, 7.84, 18.868], [0.042, 0.282, 15.946], [5.415, 1.786, 16.652], [1.221, 5.92, 16.605], [3.431, 3.181, 14.996], [6.985, 5.112, 18.477], [8.812, 2.352, 16.993], [1.78, 1.478, 17.006]]}, "structure_after_r2SCAN": {"cell_angstrom": [10.5, 10.5, 30.0], "elements": "O Si O Si O O O Si O O Si Si O O Si Si O Si O Si O O O O O O Si O O Si Si O Si O O O O O O O O O Si O Si Si Si Si O O O O O O O O Si Si O O O O Si Si O O Si O O O O Si O O Hf O Hf O O O O O O O Hf Hf O Hf O O O O O O O O O O O Hf O Hf O O O Hf Hf O Hf O Hf O O O O Hf O O O O O Hf Hf Hf O Hf O Hf O O O O O Hf Hf O Hf Hf Hf O Hf O Hf O O Pm O O O Pm Pm Lu O O Lu Pm O Pm O Pm O O O O", "tags": "10011010111001110001011000111001110010000001100101111000100010110011111012112111111111122212211122222221211122212221212122211111222121122221112211111111111111111111", "positions_angstrom": [[6.119, 8.451, 11.035], [8.084, 5.656, 6.914], [2.458, 1.23, 8.111], [3.238, 2.771, 11.587], [4.16, 6.49, 10.276], [4.621, 7.228, 5.82], [2.603, 3.067, 10.124], [8.967, 0.831, 7.499], [3.861, 6.503, 12.804], [3.411, 8.765, 11.747], [3.609, 8.295, 15.868], [7.81, 8.662, 7.116], [7.625, 8.585, 8.749], [8.276, 6.638, 10.938], [2.253, 3.007, 14.21], [6.275, 8.878, 9.582], [8.011, 5.58, 8.543], [2.859, 3.557, 6.082], [8.404, 7.239, 6.588], [8.222, 6.649, 12.58], [5.014, 1.647, 7.557], [6.758, 6.708, 13.249], [1.185, 3.967, 14.95], [6.356, 9.006, 6.484], [0.539, 3.223, 8.279], [4.599, 8.04, 8.283], [6.113, 2.833, 11.388], [9.454, 4.37, 10.501], [2.29, 3.52, 12.659], [5.016, 5.669, 6.234], [3.93, 6.607, 8.709], [6.636, 1.438, 12.158], [1.214, 7.387, 9.537], [3.579, 1.268, 11.944], [9.648, 1.973, 6.55], [4.716, 5.544, 7.812], [1.088, 0.615, 10.88], [10.43, 6.488, 9.267], [6.643, 5.344, 6.15], [5.637, 10.237, 9.073], [2.336, 6.854, 8.467], [2.965, 3.714, 7.693], [6.07, 1.26, 8.704], [7.195, 3.992, 11.696], [3.25, 7.161, 11.5], [10.417, 3.417, 6.76], [4.815, 8.59, 6.754], [9.415, 9.345, 12.723], [9.85, 0.458, 8.793], [9.568, 9.518, 11.098], [4.773, 9.021, 16.767], [7.896, 9.865, 13.062], [1.702, 6.972, 11.037], [3.967, 4.629, 5.487], [7.546, 1.38, 8.057], [0.984, 8.976, 9.359], [7.043, 0.662, 13.558], [3.644, 0.997, 6.969], [3.87, 9.921, 6.538], [9.304, 4.615, 6.53], [4.721, 3.561, 11.842], [1.226, 3.705, 5.778], [9.057, 5.791, 9.795], [8.844, 3.962, 11.952], [8.76, 9.914, 6.711], [3.258, 1.998, 5.722], [0.118, 10.209, 10.028], [5.69, 0.048, 14.17], [5.946, 2.369, 9.852], [8.954, 5.241, 13.025], [9.264, 7.769, 13.094], [2.073, 2.758, 8.645], [10.795, 7.248, 18.382], [3.891, 8.63, 22.33], [9.192, 3.461, 18.447], [9.136, 7.305, 20.427], [2.139, 7.516, 22.616], [5.465, 4.87, 19.615], [0.715, 9.929, 18.695], [3.544, 9.737, 19.093], [10.295, 4.595, 17.206], [9.299, 4.756, 20.032], [4.152, 2.259, 18.685], [3.955, 6.77, 15.429], [4.124, 0.881, 20.102], [3.852, 5.89, 20.003], [9.04, 10.062, 20.003], [10.89, -0.397, 23.719], [9.138, 3.7, 24.145], [5.637, 3.7, 24.152], [3.223, 4.343, 17.256], [9.141, 0.894, 24.094], [2.142, 8.954, 24.143], [5.569, 7.284, 20.447], [5.776, 2.031, 20.584], [10.904, 2.349, 18.739], [10.889, 8.63, 22.33], [9.138, 8.952, 24.145], [5.639, 6.143, 24.095], [3.891, 4.85, 23.721], [10.886, 0.853, 22.134], [3.891, -0.401, 23.722], [2.136, 6.144, 24.088], [9.07, 2.048, 20.496], [2.135, 0.896, 24.091], [10.728, 0.875, 20.047], [10.836, 6.012, 20.032], [2.182, 1.695, 20.418], [7.39, -0.399, 23.721], [3.892, 3.38, 22.33], [9.138, 2.265, 22.619], [2.046, 7.384, 20.478], [7.385, 3.381, 22.331], [3.891, 0.853, 22.139], [5.64, 8.951, 24.148], [2.351, 2.879, 18.293], [7.384, 6.104, 22.139], [9.149, 9.67, 16.789], [7.387, 8.632, 22.329], [3.812, 7.171, 18.491], [10.889, 6.102, 22.135], [9.138, 7.516, 22.619], [7.388, 4.849, 23.723], [2.088, 8.445, 18.675], [1.933, 1.394, 14.282], [9.033, 8.67, 18.575], [2.123, 8.276, 16.623], [5.483, 8.652, 18.764], [2.142, 3.702, 24.145], [3.891, 6.103, 22.137], [5.643, 0.894, 24.097], [7.58, 2.07, 18.355], [9.141, 6.141, 24.089], [7.682, 0.792, 16.727], [7.334, 5.912, 19.808], [10.89, 3.378, 22.33], [5.639, 7.513, 22.62], [2.141, 2.264, 22.617], [10.89, 4.85, 23.718], [2.036, 4.84, 19.602], [7.334, 0.8, 20.008], [6.756, 4.183, 15.361], [5.638, 2.263, 22.622], [7.388, 0.855, 22.137], [7.864, 1.43, 14.712], [5.11, 5.02, 14.021], [7.112, 9.984, 18.262], [10.628, 9.944, 13.6], [5.708, 10.017, 20.256], [5.292, 8.52, 13.14], [5.693, 3.634, 17.475], [2.126, 10.392, 12.561], [3.368, 9.355, 14.616], [9.347, 2.772, 12.836], [4.095, 0.915, 15.487], [8.983, 3.59, 14.958], [7.314, 7.484, 18.524], [0.549, 0.297, 15.991], [5.795, 1.491, 16.545], [1.69, 5.671, 16.411], [3.814, 3.096, 14.756], [7.586, 4.74, 18.206], [9.416, 1.961, 16.586], [2.341, 1.398, 16.911]]}, "notes_on_the_results": {"known_limit": "Where our DFT code holds a lanthanide's 4f shell in the core, it uses pslibrary's PAW files with an added f projector. That projector was set by agreement with VASP, so a repeat in VASP isn't wholly independent. "}, "run_times": ["melt and quench of 2 cells with the learned potential PET-MAD, 64 runs (164 atoms): 3,929 to 6,379 s each on 4 vCPUs (AMD EPYC).", "r²SCAN relaxation in our DFT code, 128 runs (164 atoms): 197 to 1,053 s each on 16 vCPUs (AMD EPYC, Intel Xeon).", "HSE06 single point in our DFT code, 4 runs (164 atoms): 778 to 956 s each on 16 vCPUs (AMD EPYC, Intel Xeon)."]}